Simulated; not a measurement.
{"formula": "Ba2Gd2O5", "space_group": "P4mm", "property": "surface energy and band edges", "of": {"face": "(1 0 2)", "terminations": ["O, with O at 1.12 Å beneath it as cut", "O, with O at 0.52 Å beneath it as cut"]}, "method": {"name": "r²SCAN on a slab", "program": "dft"}, "notes": ["The cut isn't flat, but goes round some atoms.", "The cut breaks 12.7 Ba–O (2.66 to 3.18 Å) and 5.4 Gd–O (2.16 to 2.30 Å) bonds per nm², for the two new faces together.", "The slab's two sides differ, so its energy and stress are their means, and any pair of numbers is in the order of the terminations.", "The slab is bare and stoichiometric. A learned potential (PET-OMat, with Tb for Gd) chose its cut.", "The remaining notes are on the crystal's structure and ground state.", "The gap in r²SCAN is typically 20 to 30% too narrow, by our tests.", "r²SCAN can choose the wrong magnetic order, or give one to a crystal that really has none."], "caution": "Some of these results are doubtful; see the notes after them.", "structure": {"cell": {"a": 4.452, "c": 8.591}, "sites": [["Ba", "1a", 0, 0, 0], ["Ba", "1a", 0, 0, 0.4594], ["Gd", "1b", 0.5, 0.5, 0.1974], ["Gd", "1b", 0.5, 0.5, 0.6958], ["O", "1b", 0.5, 0.5, 0.9467], ["O", "2c", 0.5, 0, 0.2131], ["O", "2c", 0.5, 0, 0.6284]], "relaxed_in": "r²SCAN", "starting_structure": "a calculated one from the Alexandria database", "slab": {"atoms": 108, "thickness_A": 18.5, "surface_cell": {"a": 8.9, "b": 12.37, "gamma": 90.0}}}, "values": {"mean_surface_energy_J_per_m2": null, "ionisation_energy_eV": null, "electron_affinity_eV": null}, "ground_state": {"method": "r²SCAN", "program": "dft", "energy_above_hull_meV_per_atom": 105, "magnetic_order": "antiferromagnetic"}, "notes_on_the_results": {"notes": ["As cut, the slab has an electric field inside, from a polar cut or from charge that passes between its sides, and it wasn't relaxed. Another termination of this face needn't have one. Such a field tilts a slab's levels, and makes its energy depend on its thickness. So its figures are unreliable, and none is given as a value.", "The remaining notes are on the crystal's structure and ground state.", "Another structure of this formula, one built by analogy in space group Pbam, lies 55 meV per atom below the crystal."], "on_the_method": {"known_error": "None applies, since it gives no value."}}, "run_times": {"this_property": ["The learned potential PET-OMat, first guess at the structure, which DFT may not use (18 atoms): 12 s on 4 vCPUs (Intel Xeon).", "The learned potential PET-OMat, screening and relaxations of candidate slabs, 5 runs: from 65 s (at most 96 atoms, 1 face) to 5.5 min (at most 96 atoms, 10 faces) on 16 vCPUs, summing to 15 min.", "r²SCAN single point, 18 runs (spin-polarised): from 15 s (36 atoms, 3×3×3 k-mesh) to 14 min (108 atoms, 35 k-points, cell with vacuum) on 16 vCPUs (AMD EPYC), summing to 64 min.", "r²SCAN single point (18 atoms, 63 k-points, spin-polarised): 55 s on 4 vCPUs (AMD EPYC).", "r²SCAN single point (90 atoms, 49 k-points, spin-polarised, cell with vacuum): 13 min on 32 vCPUs (AMD EPYC).", "r²SCAN single point, 2 runs (18 atoms, spin-polarised): 17 s (54 k-points) and 30 s (48 k-points) on 4 vCPUs.", "r²SCAN relaxation in a fixed cell, 4 runs (4 k-points, spin-polarised, cell with vacuum): from 58 s (54 atoms, 6 steps) to 16 min (108 atoms, 20 steps) on 16 vCPUs (AMD EPYC), summing to 24 min.", "r²SCAN single point with band energies, 2 runs (spin-polarised, cell with vacuum): 5.5 min (90 atoms, 9 k-points, bands at 16 k-points) and 11 min (108 atoms, 12 k-points, bands at 14 k-points) on 16 vCPUs (AMD EPYC).", "r²SCAN single point with band energies (18 atoms, 32 k-points, bands at 1 k-point, spin-polarised): 17 s on 4 vCPUs (Intel Xeon).", "HSE06 single point (18 atoms, 32 k-points, spin-polarised): 32 s on 16 vCPUs (AMD EPYC).", "HSE06 single point (54 atoms, 4 k-points, spin-polarised, cell with vacuum): 4.0 min on 16 vCPUs (AMD EPYC).", "Together these used 40 vCPU-hours.", "These runs were for 5 cuts of its faces together."]}}